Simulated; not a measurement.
{"material": "amorphous SiO₂/largely crystalline HfO₂ with an oxide layer of 75% Mg and 25% Sr", "family": "dipole layers between amorphous silica and largely crystalline hafnia", "design": {"dopant": "Sr", "codopant": "Mg", "share": 75}, "added_cations_1e14_per_cm2": {"Mg": 5.44, "Sr": 1.81}, "method": "Learned potentials made this structure. NEP89 quenched the two films, and PET-MAD relaxed them, and then, with every mass set to 25 u, melted the middle of the stack at 5000 K, held it at 3200 K for 4.5 ps, cooled it to 1400 K in 9 ps and then to 100 K, and relaxed it. r²SCAN at 500 eV (PAW, Γ point, dipole correction) then relaxed it for up to 12 steps, towards 0.12 eV/Å. Atoms tagged 0 stayed where the potentials put them, and those tagged 2 moved as one body. The undoped stacks' and crystalline oxides' values were calculated beforehand in the DFT code, with the same PAW files. A threshold shift is the vacuum step of a blank, which is the same stack with a layer of HfO₂, less this stack's.", "check_against_measurements": "This method missed its check: for six elements, differences between mean shifts were 0.32 V off, where 0.25 was allowed and predicting no change gives 0.44. That supports a large change's direction, and not its size. The other quantities are unchecked. Measured with Sr alone, in other stacks: the most negative of five caps of unknown dose (Kirsch et al., Applied Physics Letters, 2008), whose shifts were 0.25 to 0.6 V in size (Sivasubramani et al., VLSI Symposium 2007).", "limits": "There is no silicon channel, gate metal or fixed charge, and the layer was put at the interface by hand. The potentials have no explicit long-range electrostatics. PET-MAD's energies favour large dipoles more than r²SCAN's do, so it probably exaggerates differences between layers. The slab's free faces can set its gap. The melt's height is fixed by an assumed volume for each oxide, which the added thickness mostly repeats.", "note": "This is one small glass. Its step scatters from glass to glass by 0.6 to 1.2 V, depending on the layer, so only the mean of many is a prediction. A state's shares are as the DFT code divides it among the atoms, and another division would give other shares.", "zero_of_the_shifts": "The blank only adds HfO₂ to HfO₂, which should shift nothing, yet its vacuum step lies 0.26 ± 0.05 V from that of the stack with no layer, for an unknown cause. So the zero of these shifts is unsure by about that much, and those from the blank were mostly more negative than the measured ones.", "threshold_shift_of_all_cells_V": {"mean": -0.595, "standard_error": 0.08, "cells": 128, "mean_from_the_stack_with_no_layer": -0.33}, "r2SCAN": {"vacuum_step_hafnia_less_silica_eV": -0.987, "slab_gap_eV": 4.292, "highest_filled_state_shares": {"O": 0.94, "Si": 0.0, "Hf": 0.05, "Mg": 0.01, "Sr": 0.01}, "lowest_empty_state_shares": {"O": 0.6, "Si": 0.05, "Hf": 0.18, "Mg": 0.07, "Sr": 0.1}, "threshold_shift_V": -0.289, "largest_force_left_eV_per_angstrom": 0.333, "dopants": {"Mg": {"effective_coordination_number": 4.29, "oxygen_bond_angstrom": 2.001, "share_of_its_oxygens_on_Si": 0.5, "share_of_its_oxygens_on_Hf": 0.5}, "Sr": {"effective_coordination_number": 5.21, "oxygen_bond_angstrom": 2.562, "share_of_its_oxygens_on_Si": 0.91, "share_of_its_oxygens_on_Hf": 0.27}}, "Si_O_Si_bridges": 40, "oxygens_on_one_Si": 16, "O_O_bonds": 0}, "structure_from_the_learned_potentials": {"cell_angstrom": [10.5, 10.5, 28.0], "elements": "O O O O O O Si O Si Si Si O O O O O Si Si Si O O O O O O Si Si Si O O O Si O O O O Si O O O O Si O O O O Si Si O O Si Si O O Si O O O O O Si Si Si Si O O O Si O O O Si O O Hf O O Hf Hf Hf O O O Hf O O O O Hf O O O Hf O O Hf O O O O Hf O Hf O O Hf O O O O O O Hf Hf Hf O Hf Hf O O O Hf Hf O Hf O O O Hf O Hf O O O O O O O O Hf Hf O O Hf Mg O O Mg O O O O Mg Sr Mg Sr Mg O O Mg", "tags": "0100011001001011101011011001110111101000011011110111000011000001101010102222111211211221221221212221112212222111221111111222111212112121212222111111111111111111", "positions_angstrom": [[2.609, 7.785, 8.102], [6.336, 5.375, 11.554], [5.663, 5.964, 8.319], [4.306, 8.141, 6.153], [8.296, 1.01, 5.99], [8.359, 9.549, 14.367], [7.207, 1.362, 11.168], [8.242, 5.737, 7.314], [5.286, 4.387, 8.252], [0.668, 0.113, 11.751], [10.488, 8.053, 6.267], [6.395, 3.799, 7.243], [0.484, 4.085, 13.285], [2.153, 3.563, 5.533], [5.218, 3.817, 9.736], [1.802, 9.894, 9.016], [10.058, 5.357, 12.957], [8.825, 5.439, 5.827], [1.307, 8.346, 8.836], [3.838, 4.085, 7.59], [4.126, 0.992, 9.629], [0.374, 6.734, 12.621], [0.274, 1.742, 5.823], [4.129, 4.174, 12.11], [5.423, 9.439, 13.751], [6.728, 1.001, 6.32], [0.624, 3.317, 6.068], [4.131, 9.881, 14.611], [7.705, 6.74, 9.692], [8.174, 1.754, 9.939], [6.477, 1.127, 7.948], [5.501, 0.386, 9.047], [8.932, 5.352, 11.749], [6.316, 0.153, 10.447], [2.096, 1.957, 8.61], [6.797, 8.0, 7.337], [1.193, 3.247, 9.039], [1.538, 8.068, 5.749], [9.853, 0.628, 8.018], [2.889, 5.972, 6.078], [6.051, 10.086, 5.896], [1.413, 7.643, 11.806], [10.082, 10.496, 10.541], [4.785, 4.361, 5.174], [2.027, 0.837, 11.108], [1.863, 4.33, 9.958], [2.537, 0.74, 9.54], [9.636, 1.215, 9.526], [9.567, 6.902, 5.529], [10.492, 2.531, 9.867], [7.69, 2.459, 16.251], [7.691, 6.313, 11.284], [9.976, 4.324, 5.498], [4.895, 9.647, 8.218], [7.15, 6.618, 8.131], [6.222, 2.207, 5.336], [2.89, 7.022, 11.938], [1.01, 7.653, 10.245], [7.487, 4.775, 5.064], [0.604, 3.731, 7.622], [3.409, 4.463, 6.056], [5.507, 8.925, 6.899], [6.265, 3.812, 5.622], [5.521, 3.965, 11.322], [3.405, 8.469, 15.145], [0.049, 7.833, 7.919], [7.878, 0.718, 12.439], [2.859, 7.511, 6.518], [6.324, 2.627, 11.688], [9.984, 9.557, 5.918], [7.497, 7.57, 12.303], [9.77, 0.587, 6.411], [8.908, 3.6, 20.922], [1.915, 8.851, 20.929], [7.158, 10.264, 21.407], [3.658, 1.205, 22.936], [7.981, 7.552, 15.968], [5.39, 3.941, 18.721], [1.704, 3.724, 18.593], [5.41, 2.352, 22.51], [9.049, 5.192, 17.159], [3.864, 7.77, 18.75], [3.664, 8.896, 22.887], [2.037, 8.543, 18.795], [4.379, 0.399, 15.833], [1.911, 6.129, 21.119], [7.161, 6.455, 22.931], [0.314, 7.937, 15.335], [7.16, 5.014, 21.406], [1.911, 3.601, 20.924], [0.24, 0.997, 12.981], [5.413, 3.598, 20.923], [3.66, 10.264, 21.41], [7.447, 7.286, 18.526], [8.91, 8.849, 20.925], [7.331, 9.549, 16.135], [0.162, 6.455, 22.933], [5.409, 0.877, 21.121], [7.16, 1.206, 22.932], [8.651, 2.748, 14.965], [1.373, 9.62, 15.185], [8.961, 9.902, 17.268], [8.909, 2.352, 22.507], [3.662, 3.647, 22.881], [8.8, 2.222, 17.486], [1.912, 7.6, 22.511], [1.911, 0.879, 21.121], [0.16, 1.207, 22.934], [3.662, 6.453, 22.932], [5.554, 6.379, 15.463], [0.086, 7.61, 18.438], [2.204, 6.957, 17.135], [0.16, 10.266, 21.41], [3.661, 5.014, 21.405], [8.798, 8.696, 18.901], [0.21, 0.663, 15.629], [7.12, 6.003, 16.899], [4.232, 7.236, 16.784], [7.246, 4.568, 19.295], [3.424, 10.188, 19.261], [0.205, 4.963, 19.272], [5.411, 7.601, 22.507], [1.91, 2.352, 22.509], [0.16, 8.897, 22.885], [3.671, 0.788, 17.639], [3.492, 4.484, 19.21], [5.605, 8.763, 17.0], [8.91, 0.876, 21.119], [0.303, 6.467, 16.824], [5.409, 8.849, 20.922], [0.052, 0.861, 17.702], [7.204, 9.873, 19.339], [5.411, 6.126, 21.117], [0.127, 2.446, 19.017], [7.158, 8.898, 22.882], [1.868, 9.813, 17.139], [7.16, 3.648, 22.883], [1.01, 4.474, 16.714], [0.157, 3.648, 22.88], [0.16, 5.016, 21.406], [8.911, 7.601, 22.51], [8.911, 6.128, 21.119], [0.191, 10.066, 19.26], [9.076, 3.838, 18.769], [2.937, 5.301, 11.049], [5.28, 5.734, 17.8], [1.093, 9.142, 12.366], [5.739, 8.498, 19.032], [6.781, 3.724, 16.78], [9.402, 5.698, 14.413], [7.015, 1.029, 15.968], [4.915, 2.133, 18.204], [9.066, 7.671, 14.368], [5.021, 6.938, 13.29], [10.097, 4.003, 15.26], [2.264, 2.437, 13.068], [9.094, 0.975, 14.071], [2.796, 0.076, 13.936], [2.052, 1.942, 17.576], [7.144, 9.475, 12.811]]}, "structure_after_r2SCAN": {"cell_angstrom": [10.5, 10.5, 28.0], "elements": "O O O O O O Si O Si Si Si O O O O O Si Si Si O O O O O O Si Si Si O O O Si O O O O Si O O O O Si O O O O Si Si O O Si Si O O Si O O O O O Si Si Si Si O O O Si O O O Si O O Hf O O Hf Hf Hf O O O Hf O O O O Hf O O O Hf O O Hf O O O O Hf O Hf O O Hf O O O O O O Hf Hf Hf O Hf Hf O O O Hf Hf O Hf O O O Hf O Hf O O O O O O O O Hf Hf O O Hf Mg O O Mg O O O O Mg Sr Mg Sr Mg O O Mg", "tags": "0100011001001011101011011001110111101000011011110111000011000001101010102222111211211221221221212221112212222111221111111222111212112121212222111111111111111111", "positions_angstrom": [[2.609, 7.785, 8.102], [6.354, 5.268, 11.498], [5.663, 5.964, 8.319], [4.306, 8.141, 6.153], [8.296, 1.01, 5.99], [8.637, 9.41, 14.206], [7.214, 1.328, 11.17], [8.242, 5.737, 7.314], [5.286, 4.387, 8.252], [0.696, 0.18, 11.735], [10.488, 8.053, 6.267], [6.395, 3.799, 7.243], [0.952, 4.394, 12.764], [2.153, 3.563, 5.533], [5.297, 3.705, 9.686], [1.811, 9.973, 8.854], [10.134, 5.325, 12.7], [8.825, 5.439, 5.827], [1.322, 8.408, 8.803], [3.838, 4.085, 7.59], [4.156, 0.995, 9.619], [0.035, 6.943, 12.496], [0.274, 1.742, 5.823], [4.092, 4.091, 12.088], [5.586, 9.302, 13.566], [6.728, 1.001, 6.32], [0.624, 3.317, 6.068], [4.359, 9.768, 14.482], [7.719, 6.723, 9.663], [8.201, 1.759, 9.964], [6.477, 1.127, 7.948], [5.518, 0.377, 9.043], [8.982, 5.186, 11.529], [6.353, 0.117, 10.416], [2.16, 2.028, 8.621], [6.797, 8.0, 7.337], [1.233, 3.306, 9.046], [1.538, 8.068, 5.749], [9.853, 0.628, 8.018], [2.889, 5.972, 6.078], [6.051, 10.086, 5.896], [1.313, 7.725, 11.853], [10.118, 10.503, 10.529], [4.785, 4.361, 5.174], [2.099, 0.762, 11.071], [1.894, 4.439, 9.895], [2.568, 0.762, 9.488], [9.663, 1.237, 9.524], [9.567, 6.902, 5.529], [10.546, 2.535, 9.864], [7.956, 2.328, 16.136], [7.716, 6.187, 11.212], [9.976, 4.324, 5.498], [4.895, 9.647, 8.218], [7.15, 6.618, 8.131], [6.222, 2.207, 5.336], [2.663, 6.927, 12.156], [1.068, 7.87, 10.276], [7.487, 4.775, 5.064], [0.604, 3.731, 7.622], [3.409, 4.463, 6.056], [5.507, 8.925, 6.899], [6.265, 3.812, 5.622], [5.476, 3.89, 11.28], [3.65, 8.368, 15.072], [0.049, 7.833, 7.919], [7.916, 0.659, 12.413], [2.859, 7.511, 6.518], [6.28, 2.551, 11.706], [9.984, 9.557, 5.918], [7.551, 7.416, 12.244], [9.77, 0.587, 6.411], [9.225, 3.528, 20.783], [2.232, 8.779, 20.79], [7.476, 10.192, 21.268], [3.976, 1.133, 22.797], [8.25, 7.401, 15.77], [5.698, 3.849, 18.593], [2.031, 3.601, 18.448], [5.727, 2.28, 22.371], [9.359, 5.038, 16.962], [4.207, 7.727, 18.633], [3.981, 8.824, 22.748], [2.367, 8.473, 18.692], [4.656, 0.321, 15.658], [2.228, 6.057, 20.98], [7.478, 6.383, 22.792], [0.583, 7.698, 15.29], [7.477, 4.942, 21.267], [2.228, 3.529, 20.786], [0.304, 1.227, 12.849], [5.73, 3.526, 20.784], [3.977, 10.192, 21.271], [7.797, 7.223, 18.329], [9.227, 8.776, 20.786], [7.666, 9.385, 15.995], [0.479, 6.383, 22.794], [5.726, 0.805, 20.982], [7.478, 1.134, 22.793], [8.921, 2.664, 14.865], [1.613, 9.416, 15.077], [9.302, 9.765, 17.11], [9.226, 2.28, 22.368], [3.979, 3.574, 22.742], [9.07, 2.099, 17.369], [2.23, 7.528, 22.372], [2.228, 0.806, 20.982], [0.477, 1.134, 22.795], [3.979, 6.381, 22.793], [5.792, 6.268, 15.325], [0.416, 7.534, 18.417], [2.53, 6.838, 17.094], [0.477, 10.193, 21.271], [3.978, 4.942, 21.266], [9.126, 8.629, 18.779], [0.518, 0.509, 15.463], [7.404, 5.884, 16.73], [4.541, 7.143, 16.68], [7.567, 4.487, 19.143], [3.714, 10.136, 19.122], [0.52, 4.875, 19.08], [5.728, 7.529, 22.368], [2.228, 2.279, 22.37], [0.477, 8.825, 22.746], [3.975, 0.698, 17.482], [3.8, 4.393, 19.062], [5.914, 8.674, 16.851], [9.227, 0.804, 20.98], [0.646, 6.348, 16.854], [5.726, 8.777, 20.783], [0.371, 0.754, 17.534], [7.528, 9.808, 19.193], [5.728, 6.054, 20.978], [0.444, 2.346, 18.859], [7.475, 8.825, 22.743], [2.138, 9.71, 17.02], [7.478, 3.576, 22.744], [1.338, 4.367, 16.566], [0.474, 3.576, 22.741], [0.477, 4.944, 21.268], [9.228, 7.529, 22.371], [9.228, 6.056, 20.98], [0.49, 10.01, 19.128], [9.381, 3.715, 18.64], [2.451, 5.053, 11.541], [5.608, 5.66, 17.7], [1.044, 9.228, 12.487], [6.079, 8.425, 18.89], [7.046, 3.595, 16.65], [9.495, 5.445, 14.173], [7.343, 0.884, 15.793], [5.2, 2.047, 18.054], [9.365, 7.504, 14.192], [5.074, 6.836, 13.158], [10.168, 4.042, 15.34], [2.486, 2.262, 13.184], [9.202, 0.898, 13.968], [2.997, -0.075, 13.828], [2.361, 1.854, 17.389], [7.335, 9.33, 12.707]]}, "run_times": ["melt and quench of 2 cells with the learned potential PET-MAD, 64 runs (160 atoms): 2,382 to 5,599 s each on 4 vCPUs (AMD EPYC, Intel Xeon).", "r²SCAN relaxation, 128 runs (160 atoms): 110 to 929 s each on 16 vCPUs (AMD EPYC, Intel Xeon).", "HSE06 single point, 4 runs (160 atoms): 426 to 671 s each on 16 vCPUs (AMD EPYC)."]}